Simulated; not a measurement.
{"formula": "CdZnSe2", "space_group": "P-4m2", "property": "Raman spectrum", "method": {"name": "harmonic modes at Γ, from force constants by displacements in r²SCAN+rVV10, and Born charges and Raman tensors by perturbation theory in r²SCAN, with Placzek's formula for a powder's areas at 532 nm and 300 K, off resonance", "program": "The DFT code, with our own scripts for the modes, their symmetries and their areas", "known_error": "In our tests on 40 insulators, half of 110 measured Raman lines were met within 1.4%, and nine in ten within 7%; the line of largest area was the one that is measured strongest in 8 of 10 crystals (whose spectra we took from memory), and no efficiency was set against a measured one."}, "notes": ["Strongest means of largest area. Widths aren't calculated, and a narrow line may stand taller.", "Only a few kinds of bond are examined in naming a mode's motion, so it may also stretch others.", "The remaining notes are on the crystal's structure and ground state.", "The gap in r²SCAN+rVV10 is typically 20 to 30% too narrow, by our tests."], "caution": "Some of these results are doubtful; see the notes after them.", "values": {"lines_allowed_by_symmetry": 6, "strongest_line_cm-1": 52, "strongest_line_percent_of_area": 77, "strongest_line_efficiency_1e-9_per_cm_per_sr": 500, "total_efficiency_1e-9_per_cm_per_sr": 660, "lines": [{"frequency_cm-1": 52, "symmetry": "E", "area_percent_of_strongest": 100, "kinetic_energy_and_motion": "Cd 35%, Se 34%, Zn 32%"}, {"frequency_cm-1": 166, "symmetry": "B2", "area_percent_of_strongest": "<1", "kinetic_energy_and_motion": "Cd 65%, Zn 20%, Se 16%; stretches Cd–Se"}, {"frequency_cm-1": 179, "symmetry": "E", "area_percent_of_strongest": 1, "kinetic_energy_and_motion": "Se 62%, Cd 30%; stretches Cd–Se"}, {"frequency_cm-1": 188, "symmetry": "A1", "area_percent_of_strongest": 20, "kinetic_energy_and_motion": "Se 100%"}, {"frequency_cm-1": 196, "symmetry": "B2", "area_percent_of_strongest": 2, "kinetic_energy_and_motion": "Zn 61%, Se 37%; stretches Zn–Se"}, {"frequency_cm-1": 203, "symmetry": "E", "area_percent_of_strongest": 7, "kinetic_energy_and_motion": "Se 57%, Zn 41%; stretches Zn–Se"}], "optical_modes_by_where_symmetry_allows_them": {"Raman": "A1", "Raman and infrared": "2B2 + 3E"}, "mean_electronic_permittivity": 6.5}, "structure": {"cell": {"a": 4.125, "c": 5.939}, "sites": [["Cd", "1a", 0, 0, 0], ["Zn", "1c", 0.5, 0.5, 0.5], ["Se", "2g", 0, 0.5, 0.2739]], "relaxed_in": "r²SCAN+rVV10", "starting_structure": "a calculated one from the Materials Project"}, "ground_state": {"method": "r²SCAN+rVV10", "program": "dft", "energy_above_hull_meV_per_atom": 14, "magnetic_order": "none"}, "notes_on_the_results": {"notes": ["With a least direct gap of only 1.30 eV in r²SCAN+rVV10, the Raman strengths are rough, and in our test a gap of 1.2 eV gave ZnO the wrong strongest line. They grow fast as a gap narrows, so any error in the gap shows in them, and a laser of 2.33 eV that is near the real gap, or above it, gives other strengths, by resonance.", "Polar modes are given at their transverse frequencies, with only the Raman area that is scattered within about 15 cm⁻¹ of those. Their longitudinal and oblique waves scatter at other frequencies, up to 232 cm⁻¹, and are left out of the lines, the total and the shares.", "A separate calculation of its harmonic spectrum, by frozen waves, found no imaginary mode at its own wavevectors.", "The remaining notes are on the crystal's structure and ground state.", "Another structure of this formula, one built by analogy in space group I-42d, lies 10 meV per atom below the crystal."]}, "run_times": {"this_property": ["r²SCAN+rVV10 finite-difference Γ-point phonons with their ground state (4 atoms, 216 k-points): 16 s on 16 vCPUs (AMD EPYC).", "r²SCAN DFPT permittivity and Born charges with their ground state (4 atoms, 216 k-points, 1,000-point k-mesh for the density and further k-points of its own for the field's response): 58 s on 4 vCPUs (AMD EPYC).", "r²SCAN DFPT Raman tensors and χ⁽²⁾ with their ground state (4 atoms, 144 k-points, 968-point k-mesh for the density and further k-points of its own for the field's response): 2.5 min on 16 vCPUs (AMD EPYC).", "Together these used 49 vCPU-minutes."]}}